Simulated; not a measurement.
{"formula": "Na4Lu(CO3)3F", "space_group": "Cc", "property": "band gap", "method": {"name": "HSE06, without phonons or spin–orbit coupling, but for the values that name the coupling", "program": "dft"}, "notes": ["Coordinates of k are in the reciprocal axes of the conventional cell."], "values": {"band_gap_eV": 6.59, "gap_type": "indirect, but nearly direct", "valence_top_at": "zone-boundary point k = (0, 1, 0)", "conduction_bottom_at": "Γ", "least_direct_gap_eV": 6.61, "least_direct_gap_at": "Γ", "band_gap_with_spin_orbit_eV": 6.59}, "structure": {"cell": {"a": 7.961, "b": 15.865, "c": 13.767, "beta": 101.15}, "sites": [["Na", "4a", 0, 0.0002, 0], ["Na", "4a", 0.118, 0.3912, 0.8352], ["Na", "4a", 0.1237, 0.4016, 0.581], ["Na", "4a", 0.1285, 0.3788, 0.3386], ["Na", "4a", 0.13, 0.3869, 0.0824], ["Na", "4a", 0.2334, 0.1776, 0.3948], ["Na", "4a", 0.2483, 0.1624, 0.1563], ["Na", "4a", 0.2602, 0.1806, 0.9166], ["Lu", "4a", 0.2498, 0.2069, 0.6444], ["Lu", "4a", 0.4913, 0.4796, 0.2543], ["C", "4a", 0.3512, 0.0129, 0.6764], ["C", "4a", 0.36, 0.0036, 0.9211], ["C", "4a", 0.4242, 0.32, 0.765], ["C", "4a", 0.4404, 0.2994, 0.5303], ["C", "4a", 0.4385, 0.307, 0.0216], ["C", "4a", 0.4449, 0.3047, 0.2639], ["O", "4a", 0.0023, 0.2561, 0.0979], ["O", "4a", 0.0359, 0.1215, 0.2709], ["O", "4a", 0.036, 0.1482, 0.9989], ["O", "4a", 0.0687, 0.1427, 0.5217], ["O", "4a", 0.097, 0.1628, 0.7583], ["O", "4a", 0.1875, 0.0001, 0.1609], ["O", "4a", 0.1957, 0.0127, 0.8882], ["O", "4a", 0.2691, 0.3331, 0.7171], ["O", "4a", 0.2749, 0.2974, 0.5013], ["O", "4a", 0.2918, 0.3227, 0.9717], ["O", "4a", 0.3205, 0.3568, 0.2386], ["O", "4a", 0.4073, 0.0899, 0.6803], ["O", "4a", 0.424, 0.0698, 0.44], ["O", "4a", 0.4291, 0.2314, 0.2943], ["O", "4a", 0.4529, 0.07, 0.9347], ["O", "4a", 0.4538, 0.0488, 0.1866], ["O", "4a", 0.4611, 0.2463, 0.8005], ["O", "4a", 0.4701, 0.2403, 0.0772], ["F", "4a", 0.3146, 0.4997, 0.3507], ["F", "4a", 0.3254, 0.4973, 0.1133]], "relaxed_in": "r²SCAN", "starting_structure": "a calculated one from the Materials Project"}, "ground_state": {"method": "r²SCAN", "program": "dft", "energy_above_hull_meV_per_atom": 0, "band_gap_eV": 5.34, "magnetic_order": "none"}, "notes_on_the_results": {"notes": ["Spin–orbit coupling doesn't change the gap in r²SCAN on this structure, and so is taken not to change HSE06's."], "on_the_method": {"known_error": "In our tests on 19 crystals other than halides to which it gave over 6 eV, HSE06 missed the measured gap, mostly an edge of absorption, by 0.65 eV on average, and was usually too narrow."}}, "run_times": {"this_property": ["HSE06 single point with band energies (72 atoms, 12 k-points, bands at 3 k-points): 92 s on 32 vCPUs (AMD EPYC).", "r²SCAN+SOC single point with band energies (72 atoms, 12 k-points, with a search for the band edges over many further k-points): 6.6 min on 16 vCPUs (AMD EPYC).", "Together these used 2.6 vCPU-hours.", "Of these, the runs added for a study of the band edges with spin–orbit coupling (methods run: r²SCAN+SOC) used 1.8 vCPU-hours.", "A calculation may also rest on runs that weren't added for it."]}}